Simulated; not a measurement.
{"formula": "ScPt2Al", "space_group": "Pmmm", "property": "orbital make-up of the electronic states", "method": {"name": "r²SCAN, with Löwdin's projections of the states", "program": "our DFT code", "known_error": "In our tests on 61 crystals, our DFT code and VASP agreed within 0.05 eV on a centre and 1 point on a share nine times in ten, but another choice of orbitals often changes a share by 10 to 60% of itself, and typically moves a centre by 0.1 eV, or by 0.3 for an early metal's d and 0.7 for a metal's p."}, "notes": ["Our DFT code projects the states on free atoms' orbitals, made orthogonal by Löwdin's method, and our own script averages over energy, so counts and shares are approximate.", "A shell's centre is the mean energy of the middle 80% of its filled states, over all its element's atoms, and its marks are the means around their 10% and 90% points. Its count includes its share of the bonds, so a formally empty shell has one too.", "Energies are from the Fermi level, and states are counted down to −12 eV, or −17 for Sc 3d and Al 3p. A shell may have gaps between its marks, so its centre is a mean and needn't be a level. Weight in a distant band can pull a mark far out, and the centre too.", "Densities of states are of both spins, and are converged to about 5%, except beside narrow peaks and in dips. Those at the Fermi level are averaged over about 0.1 eV, so beside a steep edge they take in its tail.", "The rest of the states lies in shells that aren't named, such as most elements' outer s, or in no orbital, as between the atoms. Most metals' empty p shells aren't projected on, so their neighbours' counts and shares take in part of that weight.", "The d shell of Sc is wide enough to take in part of the neighbours' states, so its weight in the filled states and at the Fermi level can be too high.", "These states are calculated without spin–orbit coupling, which would split Pt 5d."], "structure": {"cell": {"a": 2.908, "b": 3.116, "c": 6.989}, "sites": [["Sc", "1a", 0, 0, 0], ["Pt", "2t", 0.5, 0.5, 0.2795], ["Al", "1c", 0, 0, 0.5]], "relaxed_in": "r²SCAN", "starting_structure": "a calculated one from the Alexandria database"}, "values": {"filled_shells": {"Sc 3d": {"electrons_per_atom": 1.8, "centre_eV": -2.62, "lower_mark_eV": -5.3, "upper_mark_eV": -0.4}, "Pt 5d": {"electrons_per_atom": 9.0, "centre_eV": -4.09, "lower_mark_eV": -6.0, "upper_mark_eV": -2.4}, "Al 3p": {"electrons_per_atom": 2.3, "centre_eV": -4.95, "lower_mark_eV": -8.5, "upper_mark_eV": -1.0}}, "states_at_the_fermi_level_per_eV_per_atom": 0.33, "mean_states_per_eV_per_atom_in_ranges_from_the_fermi_level": {"−1.5 to 0 eV": 0.38, "−0.3 to 0 eV": 0.35, "0 to 0.3 eV": 0.38, "0 to 1.5 eV": 0.58}, "shares_at_the_fermi_level_percent": {"Sc 3d": 34, "Pt 5d": 32, "Al 3p": 14, "the rest": 19}, "states_at_the_fermi_level_per_eV_per_atom_of_its_element": {"Sc 3d": 0.45, "Pt 5d": 0.21, "Al 3p": 0.19}}, "ground_state": {"method": "r²SCAN", "program": "our DFT code", "energy_above_hull_meV_per_atom": 77, "magnetic_order": "none"}, "notes_on_the_results": {"notes": ["Within 1.5 eV of the Fermi level the density of states, per eV and atom and averaged over about 0.1 eV, is highest (0.71) at +1.45 eV. Within 1.5 eV of the Fermi level it is lowest (0.27) at −1.40 eV.", "The remaining notes are on the crystal's structure and ground state.", "Another structure of this formula, one from OQMD in space group P6_3/mmc, lies 62 meV per atom below the crystal."]}, "run_times": {"this_property": ["Our DFT code, r²SCAN single point with density of states (4 atoms, 660 k-points, 4,830-point k-mesh for the density of states): 31 s on 4 vCPUs (Intel Xeon)."]}}